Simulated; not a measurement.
{"formula": "MoNi8Ir2", "space_group": "P-1", "property": "magnetic ground state among collinear orders", "method": {"name": "r²SCAN", "program": "dft", "known_error": "On metals of V to Ni other than oxides and halides in our tests, it told rightly whether a magnet has a net moment or is an antiferromagnet in 82 of 96, made strong magnets' net moments 14% too large on average, and gave moments to 13 of 22 that have no magnetic order. Its competing phases and elements may have used any of our builds. Put on one zero, their energies agreed within 0.13 meV per atom in nine of ten, but about one magnetic run in fifty ended in another state."}, "notes": ["The moments are spins alone, and a site's is that within a sphere whose radius is about 0.4 of its atom's shortest bond.", "A label such as Ni1 counts that element's sites, in the structure's order.", "The values with spin–orbit coupling rest on a further run, with no atom moved and the spins started along c. All the others leave it out.", "Moments that are too large can reverse the polarisation's sign, as they do in iron.", "In our tests r²SCAN made most magnetic metals' net moments too large, a few by over half. A weak moment can be several times too large, and even a large one may not be real."], "caution": "Some of these results are doubtful; see the notes after them.", "structure": {"cell": {"a": 4.415, "b": 5.677, "c": 5.694, "alpha": 106.8, "beta": 105.1, "gamma": 97.19}, "sites": [["Mo", "1a", 0, 0, 0], ["Ni", "2i", 0.0899, 0.8181, 0.3616], ["Ni", "2i", 0.2754, 0.4533, 0.0879], ["Ni", "2i", 0.369, 0.2641, 0.4529], ["Ni", "2i", 0.4506, 0.0888, 0.8106], ["Ir", "2i", 0.1841, 0.6344, 0.73]], "relaxed_in": "r²SCAN", "starting_structure": "a calculated one from the Alexandria database"}, "values": {"magnetic_order": "ferromagnetic", "kind_of_order_is_decided_in_this_method": true, "net_moment_μB_per_formula_unit": 4.61, "magnetisation_T": 0.42, "site_moments_μB": {"Mo": -0.06, "Ni1": 0.42, "Ni2": 0.59, "Ni3": 0.61, "Ni4": 0.5, "Ir": 0.39}, "spin_polarisation_at_fermi_level_percent": -33, "with_spin_orbit": {"sizes_of_spin_moments_μB": {"Ni": {"from": 0.39, "to": 0.58}, "Ir": 0.34}, "net_spin_moment_μB_per_formula_unit": 4.29}, "without_it_on_the_same_k_points": {"sizes_of_spin_moments_μB": {"Ni": {"from": 0.42, "to": 0.61}, "Ir": 0.39}, "net_spin_moment_μB_per_formula_unit": 4.6}, "list_of_orders": [{"order": "parallel spins", "energy_meV_per_magnetic_atom": 0}, {"order": "spins opposed in half of the Ni1–Ni3 pairs at 2.51 Å, none of the Ni2–Ni2 pairs at 2.56 Å, none of the Ni2–Ni3 pairs at 2.57 Å and all of the Ni3–Ni3 pairs at 3.48 Å (0.2 to 0.5 μB on only 3/4 of the Ni and 0.3 μB on Ir)", "energy_meV_per_magnetic_atom": 9.8}, {"order": "spins opposed in none of the Ni1–Ni3 pairs at 2.51 Å, none of the Ni2–Ni2 pairs at 2.56 Å, all of the Ni2–Ni3 pairs at 2.57 Å, all of the Ni4–Ni4 pairs at 2.60 Å and none of the Ni3–Ni3 pairs at 3.48 Å (0.3 μB on Ni and no moment on Ir)", "energy_meV_per_magnetic_atom": 11.0}]}, "ground_state": {"method": "r²SCAN", "program": "dft", "energy_above_hull_meV_per_atom": 94}, "notes_on_the_results": {"notes": ["By their coarse meshes of k-points, the list's energies can be several meV off.", "The polarisation is averaged over about 0.1 eV, and is negative since it favours the minority spin.", "This is the lowest state found from 46 collinear starts. The list's distances and energies, per Ni or Ir atom, are from rougher runs with fewer k-points, on the structure relaxed from parallel spins. With the two compared states relaxed and with the full k-points, the best other state lies 8.7 meV per Ni or Ir atom higher. The list leaves out further states, from +11.8 up."]}}